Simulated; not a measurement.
{"formula": "ThSnCl6", "space_group": "P-31c", "property": "relaxed structure and formation energy", "method": {"name": "r²SCAN+rVV10", "program": "our DFT code"}, "notes": ["A learned potential took the relaxation's first steps, and DFT finished it. No distortion of lower symmetry was looked for, except any that an order of spins or orbitals brings, so the crystal may be unstable against one.", "The values with spin–orbit coupling rest on a further run, with no atom moved. All the others leave it out. In our tests on ThN and ThTe, the coupling raised the formation energy by 0.01 eV per atom in our DFT code, but by 0.06 and 0.03 in VASP.", "The hull is built from a list of measured and predicted phases of these elements, in the same method. Most of those were relaxed by a learned potential and then loosely by DFT, which in a few left the potential's cell as it was.", "In our tests the cohesive energies of Th to Cm missed by up to 1 eV per atom.", "The formation energy is relative to fcc Th, grey Sn and Cl₂ molecules.", "Our list of phases has no other structure of this formula, so none was compared.", "Thorium has no stable isotope, so this crystal is radioactive.", "The gap of a halide in r²SCAN+rVV10 is typically 25 to 35% too narrow, by our tests.", "With spin–orbit coupling a gap in r²SCAN+rVV10 is usually too narrow, so it needn't be nearer the real one than the gap without."], "structure": {"cell": {"a": 6.644, "c": 12.709}, "sites": [["Th", "2c", "1/3", "2/3", 0.25], ["Sn", "2b", 0, 0, 0], ["Cl", "12i", -0.0058, 0.3444, 0.1277]], "relaxed_in": "r²SCAN+rVV10", "before_relaxation": {"source": "a calculated one, made by putting other elements into a structure from the Materials Project or the Crystallography Open Database and relaxing it with the learned potential PET-OMat", "space_group": "P-31c", "cell": {"a": 6.965, "c": 12.762}, "sites": [["Th", "2c", "1/3", "2/3", 0.25], ["Sn", "2b", 0, 0, 0], ["Cl", "12i", 0.0186, 0.3484, 0.1277]]}}, "values": {"formation_energy_eV_per_atom": -2.0, "energy_above_hull_meV_per_atom": 75, "cohesive_energy_eV_per_atom": 4.21, "band_gap_eV": 3.41, "gap_is_direct": false, "least_direct_gap_eV": 3.46, "density_g_per_cm3": 3.85, "volume_Å3_per_atom": 30.36, "magnetic_order": "none", "formation_energy_with_spin_orbit_eV_per_atom": -1.995, "band_gap_with_spin_orbit_eV": 3.23, "least_direct_gap_with_spin_orbit_eV": 3.32, "dimensions_of_bonding": 3, "is_polar": false, "nearest_neighbours_Å": {"Th–Cl": 2.69, "Sn–Cl": 2.82}, "neighbours": {"Th": "6 Cl at 2.69 Å [ThCl₆ octahedron]", "Sn": "6 Cl at 2.82 Å [SnCl₆ octahedron]", "Cl": "1 Th at 2.69 Å and 1 Sn at 2.82 Å"}, "lowest_mixture_of_other_formulas": [{"formula": "ThCl4", "space_group": "I4_1/a", "share_of_atoms": 0.625, "formation_energy_eV_per_atom": -2.589, "structure_is_from": "the Materials Project"}, {"formula": "SnCl2", "space_group": "Pnma", "share_of_atoms": 0.375, "formation_energy_eV_per_atom": -1.218, "structure_is_from": "the Materials Project"}], "energy_above_that_mixture_meV_per_atom": 75}, "notes_on_the_results": {"notes": ["Through its 6 Cl, Th shares corners with 6 Sn. Through its 6 Cl, Sn shares corners with 6 Th.", "No moments survive from a start with parallel spins.", "The band gap is indirect, from Γ to M. The least direct gap lies at Γ."], "on_the_method": {"known_error": "On compounds with a large volume per atom in our tests, it missed measured formation enthalpies by 0.06 eV per atom and volumes by 1.7% on average. Its competing phases and elements may have used any of our builds. Put on one zero, their energies agreed within 0.13 meV per atom in nine of ten, but about one magnetic run in fifty ended in another state."}}, "run_times": {"relaxation_and_ground_state": ["The learned potential PET-MAD, first guess at the structure, which DFT may not use (16 atoms): 15 s on 4 vCPUs (AMD EPYC).", "Our DFT code, r²SCAN+rVV10 single point, 2 runs (16 atoms): 7 s (18 k-points) and 12 s (32 k-points, spin-polarised) on 4 vCPUs (AMD EPYC).", "Our DFT code, r²SCAN+rVV10 single point (16 atoms, 108 k-points): 4 s on 16 vCPUs (AMD EPYC).", "Our DFT code, r²SCAN+rVV10 relaxation (16 atoms, 32 k-points, 6 steps): 23 s on 16 vCPUs (AMD EPYC).", "Our DFT code, r²SCAN+rVV10 single point with band energies, 3 runs (16 atoms, 32 k-points): from 5 s (bands at 15 k-points) to 8 s (bands at 30 k-points) on 16 vCPUs (Intel Xeon), summing to 20 s.", "Our DFT code, r²SCAN+rVV10+SOC single point with band energies, 2 runs (16 atoms, 18 k-points): 11 s (with a search for the band edges over many further k-points) and 14 s (bands at 8 k-points) on 16 vCPUs (Intel Xeon).", "Together these used 21 vCPU-minutes."]}}